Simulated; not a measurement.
{"formula": "Mn6C2N", "space_group": "P-31m", "property": "plasma frequency and Fermi velocity", "method": {"name": "r²SCAN", "program": "The DFT code and BoltzTraP2 26.3.1", "known_error": "In our tests on 28 metals, its plasma frequencies missed the measured ones by 13% in the median and were mostly too high, most of all in the magnets Fe and FeSn, at 1.7 and 2.6 times the measured."}, "notes": ["BoltzTraP2 interpolated the bands from 280 irreducible k-points. The sums over the Fermi surface are at 300 K, without spin–orbit coupling. The plasma frequency is Drude's, unscreened. All electrons are taken to have one mean free path λ, which isn't calculated. Correlations that make electrons heavier are left out.", "These are the figures of the magnetic order that is given, and can change much with that order.", "The remaining notes are on the crystal's structure and ground state.", "r²SCAN can give a metal moments that are too large, or that the real one lacks, and can choose the wrong order."], "values": {"plasma_frequency_eV": 3.19, "rms_fermi_velocity_1e5_m_per_s": 2.75, "resistivity_times_mean_free_path_1e-16_ohm_m2": 15.0, "lowest_plasma_frequency_eV": 3.14, "highest_plasma_frequency_eV": 3.28, "resistivity_times_mean_free_path_along_best_axis_1e-16_ohm_m2": 13.0, "resistivity_times_mean_free_path_along_worst_axis_1e-16_ohm_m2": 16.3, "spin_polarisation_of_current_percent": 21}, "structure": {"cell": {"a": 4.904, "c": 4.417}, "sites": [["Mn", "6k", 0.3348, 0, 0.2508], ["C", "2c", "1/3", "2/3", 0], ["N", "1b", 0, 0, 0.5]], "relaxed_in": "r²SCAN", "starting_structure": "a calculated one, made by putting other elements into a structure from the Materials Project or the Crystallography Open Database and relaxing it with the learned potential PET-OMat"}, "ground_state": {"method": "r²SCAN", "program": "dft", "energy_above_hull_meV_per_atom": 69, "magnetic_order": "ferromagnetic"}, "notes_on_the_results": {"notes": ["The plasma frequency is 3.14 eV in the ab plane and 3.28 along c, with a root mean square of 3.19.", "The resistivity times λ is 16.3 × 10⁻¹⁶ Ω m² in the ab plane and 13.0 along c, with a harmonic mean of 15.0.", "The mean plasma frequency is 2.48 eV for the majority spin and 2.00 eV for the minority spin, which add in squares. In these sums the two spins have 0.16 and 0.37 states per eV and atom, with root-mean-square velocities of 3.90 and 2.06 × 10⁵ m/s. With one relaxation time, the current's spin polarisation is 21%, in favour of the majority spin."]}, "run_times": {"this_property": ["r²SCAN single point with band energies, 3 runs (9 atoms, 1,100 k-points, spin-polarised): from 10 s (bands at 124 k-points) to 21 s (bands at 320 k-points) on 16 vCPUs (AMD EPYC), summing to 45 s.", "BoltzTraP2, band interpolation and Boltzmann transport, 2 runs (9 atoms): 10 s (10 bands, 124 irreducible k-points) and 10 s (11 bands, 280 irreducible k-points) on 4 vCPUs (AMD EPYC).", "Together these used 13 vCPU-minutes."]}}